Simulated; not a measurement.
{"title": "On Ru(0001) with an adatom, one Ru atom takes 5 CO", "sort": "ligands on a metal's adatom", "process": "A model of a step in thermal atomic layer etching. Materials and reagents are varied systematically, so this pair needn't be a known or workable etch.", "surface": "Ru(0001) with an adatom. The reacting atom is the added Ru. It starts with 3 Ru as neighbours.", "notation": "Each energy is that of its equation's right side less the left, so it's negative where energy is released. What isn't in square brackets is a gas.", "series": [{"series": "On metals with an adatom, a metal atom takes 5 CO", "what_changes": "the surface", "here": "Ru(0001) with an adatom"}, {"series": "On Ru(0001) with an adatom, one Ru atom takes one CO after another", "what_changes": "their number", "here": 5}], "method": {"slab": "The slab was cut from the crystal at r²SCAN+rVV10's lattice, with 3 atomic layers, of which the lowest is held at the bulk's places. One further atom sits where the crystal would go on. For this record DFT relaxed all but the 25 held atoms of the slab's 76 (Ru₇₆), in a periodic cell of 13.49 by 13.49 Å at 60° (1.57 nm²) that is 25 Å high.", "dft": "Plane-wave PAW DFT in our DFT code, with a cutoff of 570 eV (around which the plane waves fade out), a 3×3 mesh of k-points centred on Γ, Gaussian smearing of 0.1 eV and a dipole correction. Each gas is one molecule in a box, at the same cutoff. Structures were converged on r²SCAN+rVV10's own forces, to 0.03 eV/Å unless a doubt says otherwise, by our optimiser, in which a learned potential only chooses the next point. Each energy is then a single point with a search for lower electronic states, magnetic ones included. The values in rev-vdW-DF2 and RPBE are such single points on r²SCAN+rVV10's structures, and not those methods' own minima or saddles. RPBE has no dispersion term, so can put a state that dispersion binds, as it does a large adsorbed molecule, far too high.", "search": "Each changed surface was searched with the potential PET-MAD-S 1.6, learned from r²SCAN without spin, with D3(BJ) added, in 144 relaxations from random starts, short hot dynamics and ligands placed anew. The lowest forms were then annealed and ranked again by a second learned potential, for further starts. Only forms in which every ligand is whole and bonded to the reacting atom, and no other metal atom has moved by over 1.6 Å, were counted. Each ligand also had to be no more than 0.3 Å further from the adatom than from the terrace. Molecules' shapes and spins were searched with the learned potential OrbMol-v2. DFT relaxed the lowest one or few of each, and its own lowest is given. A lower form may exist.", "crystal": "The bulk crystal is Ru in the space group P6_3/mmc, relaxed in r²SCAN+rVV10, with a 20×20×11 mesh of k-points."}, "known_errors": ["This sort of step hasn't been checked against measurements on surfaces.", "A search with twice the effort and another seed led DFT to a form of one of the changed surfaces over 0.1 eV lower in 11 of 46 repeated cases (by up to 1.33 eV). Those repeats were made without any deeper search. On halides, slabs with 1.5 to 2.1 times the atoms changed 12 cases' energies by 0.076 eV on average (2.1% of their mean size), and by at most 0.22. VASP, on the same structures and where it found the same total moments, changed 26 cases' energies by 0.035 eV on average (1.3% of their mean size), and by at most 0.18. A finer k-mesh changed 24 cases' energies by 0.007 eV on average (0.2% of their mean size), and by at most 0.08.", "Molecules and crystals passed our check of the changes between like cases, against measured or tabulated enthalpies, which include the vibrations that these energies lack. r²SCAN+rVV10's mean errors, with their shares of the enthalpies' mean size, were 0.17 eV (5%) for 19 sublimations of halides, 0.10 eV (9%) for 13 gaseous dimers and adducts, 0.31 eV (33%) for 9 gas reactions that each exchange two to four F for Cl (half of it from InF₃ alone) and 0.33 eV (35%) for 4 reactions that form gaseous acetylacetonates. In the first two groups its values mostly lie above the enthalpies. On r²SCAN+rVV10's structures the four shares were 4, 8, 50 and 52% in HSE06-D3(BJ); 11, 10, 39 and 46% in rev-vdW-DF2; 43, 42, 41 and 53% in RPBE; 4, 5, 35 and 24% in ωB97M-V.", "No carbonyl was checked against measurements, and these methods may all bind CO far too strongly. The hybrids bind two CO to gaseous CoCl₂, NiCl₂ and CuCl 24 to 59% more weakly than r²SCAN+rVV10 does.", "Energies are electronic ones, extrapolated to no smearing, with no zero-point, thermal or entropy terms and no spin–orbit coupling. They hold for this slab and coverage, and the slab's size wasn't varied for this case.", "These are differences between minima. No barrier was calculated, nor any decomposition of the ligands, and each gas is the one written molecule, though some would condense or form larger ones."], "doubts": ["Some of these results are doubtful; see the notes after them."], "values": [{"quantity": "energy to take up the last ligand", "definition": "[the surface with 4 CO on its Ru atom] + CO → [the surface with 5 CO on its Ru atom]", "eV": {"r²SCAN+rVV10": -1.03, "rev-vdW-DF2": -0.95, "RPBE": -0.35}, "agreement": "The 2 methods with dispersion agree on the sign, and span 0.08 eV, or 8% of r²SCAN+rVV10's value. RPBE, without dispersion, has the same sign as r²SCAN+rVV10."}, {"quantity": "energy for the atom to leave with its ligands", "definition": "[the surface with 5 CO on its Ru atom] → [the surface without its Ru atom] + Ru(CO)₅", "eV": {"r²SCAN+rVV10": 3.51, "rev-vdW-DF2": 3.03, "RPBE": 0.95}, "agreement": "The 2 methods with dispersion agree on the sign, and span 0.48 eV, or 14% of r²SCAN+rVV10's value. RPBE, without dispersion, has the same sign as r²SCAN+rVV10."}, {"quantity": "energy of the whole removal from this site", "definition": "[the starting surface] + 5 CO → [the surface without its Ru atom] + Ru(CO)₅", "eV": {"r²SCAN+rVV10": -5.36, "rev-vdW-DF2": -5.15, "RPBE": -4.77}, "agreement": "The 2 methods with dispersion agree on the sign, and span 0.21 eV, or 4% of r²SCAN+rVV10's value. RPBE, without dispersion, has the same sign as r²SCAN+rVV10."}, {"quantity": "energy of the whole removal from the bulk crystal", "definition": "[one Ru atom's share of the bulk crystal] + 5 CO → Ru(CO)₅", "eV": {"r²SCAN+rVV10": -3.63, "rev-vdW-DF2": -3.42, "RPBE": -3.18}, "agreement": "The 2 methods with dispersion agree on the sign, and span 0.21 eV, or 6% of r²SCAN+rVV10's value. RPBE, without dispersion, has the same sign as r²SCAN+rVV10."}], "notes": ["In the search for the surface with 4 CO on its Ru atom, the learned potential met a form 0.36 eV below its own lowest, in which a ligand was no longer bonded to the reacting atom, and which DFT didn't calculate. That form was passed over, so the state may be metastable.", "With 4 CO, a CO is bound side-on, by its O too.", "In the search for the surface with 5 CO on its Ru atom, the learned potential met a form 0.96 eV below its own lowest, in which a ligand was no longer bonded to the reacting atom, and which DFT didn't calculate (DFT met a form 0.69 eV lower in which a ligand was no longer bonded to the reacting atom). That form was passed over, so the state may be metastable.", "With 5 CO, a CO is bound side-on, by its O too.", "In rev-vdW-DF2 the atoms' moments differ much from r²SCAN+rVV10's in the starting surface.", "In RPBE the atoms' moments differ much from r²SCAN+rVV10's in the starting surface."], "states": {"about": "All of these are r²SCAN+rVV10's, unless a key names another method. An atom's number is its place in the cell, and a bonded neighbour is any atom within about 1.3 times the sum of the covalent radii. Atoms' moments are Hirshfeld's. Where a molecule has no bound empty level, its LUMO is a state of its box. A d band's centre is taken from 10 eV below the Fermi level to 5 eV above. The dipole is the whole cell's, and is positive where its positive end is on top. Numbers differ from state to state. Positions are those of the reacting atom, its ligands and their bonded neighbours, or of the atoms around a vacancy, with the vacuum along +z.", "each": [{"state": "the starting surface", "formula": "Ru₇₆", "bonded_neighbours_Å": {"Ru76": "Ru69 2.41, Ru64 2.41, Ru68 2.41"}, "bonds_that_tie_it_to_the_surface_Å": {"Ru76": [2.41, 2.41, 2.41]}, "bader_charges_e": {"Ru76": 0.0}, "moments_muB": {"cell": 2.05, "Ru76": 1.57}, "work_function_eV": 4.77, "d_band_centres_from_the_fermi_level_eV": {"Ru76": -1.47}, "dipole_e_Å": 0.26, "positions_Å": "Ru64 10.79 4.57 10.15; Ru68 9.35 7.06 10.15; Ru69 12.23 7.06 10.15; Ru76 10.79 6.23 11.90"}, {"state": "the surface with 4 CO on its Ru atom", "formula": "Ru₇₆C₄O₄", "other_starts_relaxed_by_dft_lie_higher_by_eV": [0.02, 0.11], "bonded_neighbours_Å": {"Ru76": "C83 1.87, C77 1.89, C81 1.99, C79 2.06, Ru69 2.61, Ru73 2.80, Ru68 2.93"}, "bonds_that_tie_it_to_the_surface_Å": {"Ru76": [2.61, 2.8, 2.93]}, "ligands'_bonds_to_metal_atoms_Å": ["CO: C77–Ru76 1.89", "CO: C79–Ru68 2.17, C79–Ru72 2.29, C79–Ru73 2.23, C79–Ru76 2.06, O80–Ru72 2.15", "CO: C81–Ru69 2.12, C81–Ru76 1.99", "CO: C83–Ru76 1.87"], "rise_from_its_starting_place_Å": 0.5, "bader_charges_e": {"Ru76": 0.67, "C77": 1.03, "C79": 0.41, "C81": 0.66, "C83": 0.98, "sum over the ligands": -1.59}, "work_function_eV": 5.34, "d_band_centres_from_the_fermi_level_eV": {"Ru76": -1.96}, "dipole_e_Å": -0.21}, {"state": "the surface with 5 CO on its Ru atom", "formula": "Ru₇₆C₅O₅", "bonded_neighbours_Å": {"Ru76": "C85 1.91, C81 1.91, C77 1.91, C83 2.23, C79 2.23, Ru69 2.74, Ru68 2.74"}, "bonds_that_tie_it_to_the_surface_Å": {"Ru76": [2.74, 2.74]}, "ligands'_bonds_to_metal_atoms_Å": ["CO: C77–Ru76 1.91", "CO: C79–Ru68 2.11, C79–Ru72 2.15, C79–Ru73 2.15, C79–Ru76 2.23, O80–Ru72 2.17", "CO: C81–Ru76 1.91", "CO: C83–Ru69 2.12, C83–Ru73 2.15, C83–Ru74 2.15, C83–Ru76 2.23, O84–Ru74 2.17", "CO: C85–Ru76 1.91"], "rise_from_its_starting_place_Å": 0.57, "bader_charges_e": {"Ru76": 0.75, "C77": 1.07, "C79": 0.36, "C81": 1.01, "C83": 0.36, "C85": 1.01, "sum over the ligands": -1.94}, "work_function_eV": 5.08, "d_band_centres_from_the_fermi_level_eV": {"Ru76": -2.05}, "dipole_e_Å": 0.01, "positions_Å": "Ru68 9.38 6.96 10.12; Ru69 12.20 6.96 10.12; Ru72 8.04 9.39 10.13; Ru73 10.79 9.36 10.31; Ru74 13.54 9.39 10.13; Ru76 10.79 7.03 12.47; C77 10.79 8.07 14.08; O78 10.79 8.69 15.03; C79 9.31 8.47 11.60; O80 8.39 9.02 12.24; C81 12.19 5.86 13.03; O82 13.01 5.19 13.46; C83 12.26 8.47 11.60; O84 13.18 9.02 12.24; C85 9.40 5.86 13.03; O86 8.58 5.19 13.47"}, {"state": "CO", "formula": "CO", "bader_charges_e": {"C1": 1.21}}, {"state": "the surface without its Ru atom", "formula": "Ru₇₅", "work_function_eV": 5.07, "dipole_e_Å": 0.0}, {"state": "Ru(CO)₅", "formula": "RuC₅O₅", "bonded_neighbours_Å": {"Ru1": "C8 1.94, C10 1.94, C6 1.94, C4 1.94, C2 1.94"}, "bader_charges_e": {"Ru1": 0.82, "C2": 1.04, "C4": 1.04, "C6": 0.99, "C8": 0.99, "C10": 0.99}, "homo_lumo_gap_eV": {"r²SCAN+rVV10": 3.97}, "positions_Å": "Ru1 9.04 8.82 9.00; C2 9.36 9.56 7.23; O3 9.55 10.00 6.20; C4 8.73 8.07 10.77; O5 8.54 7.63 11.80; C6 10.25 10.13 9.77; O7 10.96 10.90 10.22; C8 9.73 7.10 8.40; O9 10.14 6.10 8.04; C10 7.15 9.22 8.83; O11 6.04 9.46 8.73"}]}, "notes_on_the_results": {"doubts": ["The program warned of the electronic state or energy of the surface with 4 CO on its Ru atom (unconfirmed state).", "The program warned of the electronic state or energy of the surface with 5 CO on its Ru atom (unconfirmed state)."]}, "run_times": ["r²SCAN+rVV10 relaxation in our DFT code, with the learned potential PET-MAD choosing the steps, 7 runs (76 to 86 atoms): 628 to 3,835 s each on 32 vCPUs (AMD EPYC).", "r²SCAN+rVV10 single point in our DFT code, with a search for lower electronic states, 7 runs (76 to 86 atoms): 625 to 2,338 s each on 32 vCPUs (AMD EPYC, Intel Xeon).", "rev-vdW-DF2 single point in our DFT code, with a search for lower electronic states (76 atoms): 270 s on 32 vCPUs (AMD EPYC).", "RPBE single point in our DFT code, with a search for lower electronic states (76 atoms): 282 s on 32 vCPUs (AMD EPYC).", "search for low forms with the learned potential PET-MAD and D3(BJ), 6 runs (75 to 86 atoms): 1,035 to 1,659 s each on 16 vCPUs (AMD EPYC).", "anneals by molecular dynamics, and relaxations with a learned potential, and not DFT, 3 runs (75 to 86 atoms): 37 to 162 s each on one shared H100.", "rev-vdW-DF2 single point in our DFT code, with a search for lower electronic states, 3 runs (75 to 86 atoms): 595 to 1,049 s each on 16 vCPUs (AMD EPYC, Intel Xeon).", "RPBE single point in our DFT code, with a search for lower electronic states, 3 runs (75 to 86 atoms): 503 to 793 s each on 16 vCPUs (AMD EPYC).", "search for a molecule's low forms with the learned potential OrbMol-v2, 2 runs (3 to 11 atoms): 7 to 89 s each on 8 vCPUs (AMD EPYC).", "r²SCAN+rVV10 relaxation of a molecule in our DFT code, with the learned potential OrbMol-v2 choosing the steps, 2 runs (2 to 11 atoms): 11 to 33 s each on 16 vCPUs (AMD EPYC).", "r²SCAN+rVV10 single point of a molecule in our DFT code, with a search for lower electronic states (2 atoms): 36 s on 8 vCPUs (AMD EPYC).", "rev-vdW-DF2 single point of a molecule in our DFT code, with a search for lower electronic states (2 atoms): 18 s on 8 vCPUs (AMD EPYC).", "RPBE single point of a molecule in our DFT code, with a search for lower electronic states (2 atoms): 11 s on 8 vCPUs (AMD EPYC).", "r²SCAN+rVV10 relaxation in our DFT code, with the learned potential PET-MAD choosing the steps (75 atoms): 186 s on 16 vCPUs (AMD EPYC).", "r²SCAN+rVV10 single point in our DFT code, with a search for lower electronic states (75 atoms): 2,138 s on 16 vCPUs (AMD EPYC).", "r²SCAN+rVV10 single point of a molecule in our DFT code, with a search for lower electronic states (11 atoms): 50 s on 16 vCPUs (AMD EPYC).", "rev-vdW-DF2 single point of a molecule in our DFT code, with a search for lower electronic states (11 atoms): 33 s on 16 vCPUs (AMD EPYC).", "RPBE single point of a molecule in our DFT code, with a search for lower electronic states (11 atoms): 17 s on 16 vCPUs (AMD EPYC).", "r²SCAN+rVV10 single point of the bulk crystal in our DFT code, with a search for lower electronic states (2 atoms): 7 s on 16 vCPUs (AMD EPYC).", "rev-vdW-DF2 single point of the bulk crystal in our DFT code, with a search for lower electronic states (2 atoms): 6 s on 16 vCPUs (AMD EPYC).", "RPBE single point of the bulk crystal in our DFT code, with a search for lower electronic states (2 atoms): 5 s on 16 vCPUs (AMD EPYC)."]}